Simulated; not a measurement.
{"formula": "KMgBi", "space_group": "P4/nmm", "property": "electric field gradients and quadrupole couplings", "method": {"name": "r²SCAN+rVV10", "program": "dft", "known_error": "In our tests on 74 crystals, 83 quadrupole couplings of various elements lay typically 10% from the measured ones, and within 25% four times in five, though small ones can be far off."}, "notes": ["The gradients are for atoms at rest. Vzz is the tensor's principal value of largest size. A coupling is the size of eQVzz/h, for the isotope's tabulated quadrupole moment Q (Stone, IAEA, INDC(NDS)-0833, 2021, and for Bi arXiv:2503.19488). The gradients are calculated with harder PAW data than usual, which can change the gradients at elements other than Bi by about a tenth.", "Spin–orbit coupling is left out, which can move the gradients at and beside Bi. In our tests it moved some heavy elements' by next to nothing, and Bi's in Bi₂Se₃ by over half.", "The remaining notes are on the crystal's structure and ground state.", "The ground state's two gaps alone don't show whether spin–orbit coupling has inverted the bands.", "Without spin–orbit coupling, the gap in r²SCAN+rVV10 of a compound of Pb, Bi or Po can be far wider than the real one, as it is in PbTe and Bi₂Te₃.", "With spin–orbit coupling a gap in r²SCAN+rVV10 is usually too narrow, unless the bands are inverted, so it needn't be nearer the real one than the gap without."], "structure": {"origin_choice": 2, "cell": {"a": 4.871, "c": 8.343}, "sites": [["K", "2c", 0.25, 0.25, 0.3505], ["Mg", "2a", 0.75, 0.25, 0], ["Bi", "2c", 0.25, 0.25, 0.7933]], "relaxed_in": "r²SCAN+rVV10", "starting_structure": "a calculated one from the Materials Project"}, "values": {"sites": {"K": {"Vzz_1e21_V_per_m2": 0.39, "asymmetry": 0.0, "isotope": "39K", "quadrupole_coupling_size_MHz": 0.563, "highest_NQR_line_MHz": 0.282}, "Mg": {"Vzz_1e21_V_per_m2": 0.168, "asymmetry": 0.0, "isotope": "25Mg", "quadrupole_coupling_size_MHz": 0.81, "highest_NQR_line_MHz": 0.243}, "Bi": {"Vzz_1e21_V_per_m2": 6.39, "asymmetry": 0.0, "Vzz_axis": "along c", "isotope": "209Bi", "quadrupole_coupling_size_MHz": 65.2, "highest_NQR_line_MHz": 10.9}}}, "ground_state": {"method": "r²SCAN+rVV10", "program": "dft", "energy_above_hull_meV_per_atom": 0, "magnetic_order": "none"}, "notes_on_the_results": {"notes": ["By Löwdin's projections, Bi's p orbital along the axis of Vzz holds 1.61 electrons, and the two across it 1.62 each on average. These counts move charge from anions to cations, so they compare only between sites with like neighbours, and to about 0.03 electron. In our tests an imbalance of under 0.2 electron followed the gradient poorly."]}, "run_times": {"this_property": ["r²SCAN+rVV10 single point with electric field gradients (6 atoms, 192 k-points, 800 eV cutoff): 15 s on 4 vCPUs (AMD EPYC).", "r²SCAN+rVV10 single point (6 atoms, 192 k-points): 10 s on 4 vCPUs (AMD EPYC).", "Together these used 1.7 vCPU-minutes."]}}